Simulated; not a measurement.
{"formula": "Ba4B11O20F", "space_group": "Cmc2_1", "property": "relaxed structure and ground state", "method": {"name": "PBE", "program": "VASP 6.6.1", "in_general": "The crystal is relaxed with density functional theory in VASP, a plane-wave PAW code, using PBE, a GGA functional, with spin. DFT starts from a learned potential's guess (PET-MAD or PET-OMat) where that lies near the starting structure, and from the starting structure too where the guess goes far. A few collinear magnetic orders are tried wherever a moment survives, and the relaxation keeps the starting symmetry unless such an order lowers it. All this is at 0 K, for perfectly ordered crystals, without zero-point energy, spin–orbit coupling, a Hubbard U or long-range dispersion forces. VASP gives the energies, forces and stresses, and our own optimiser moves the atoms and the cell, with the stress corrected for the finite cutoff."}, "values": {"volume_Å3_per_atom": 12.59, "density_g_per_cm3": 3.69, "formation_energy_eV_per_atom": -2.696, "band_gap_eV": 4.95, "least_direct_gap_eV": 4.97, "magnetic_order": "none"}, "structure": {"cell": {"a": 19.067, "b": 10.872, "c": 8.743}, "sites": [["Ba", "4a", 0, 0.0832, 0], ["Ba", "4a", 0, 0.3284, 0.3576], ["Ba", "8b", 0.1751, 0.2469, 0.6963], ["B", "4a", 0, 0.3162, 0.7619], ["B", "8b", 0.0649, 0.4082, -0.0083], ["B", "8b", 0.148, 0.2517, 0.0957], ["B", "8b", 0.1642, 0.0984, 0.3065], ["B", "8b", 0.1828, 0.0322, 0.0418], ["B", "8b", 0.1885, 0.4641, 0.0187], ["O", "4a", 0, 0.2389, 0.6414], ["O", "4a", 0, 0.4692, 0.0293], ["O", "8b", 0.0628, 0.3533, 0.8326], ["O", "8b", 0.0796, 0.3091, 0.1019], ["O", "8b", 0.1212, 0.496, 0.4944], ["O", "8b", 0.145, 0.142, -0.0047], ["O", "8b", 0.157, 0.0785, 0.4608], ["O", "8b", 0.1681, 0.0016, 0.206], ["O", "8b", 0.1693, 0.2176, 0.2553], ["O", "8b", 0.203, 0.3397, 0.0367], ["O", "8b", 0.2404, 0.448, 0.5227], ["F", "4a", 0, 0.0848, 0.2913]], "relaxed_in": "PBE", "starting_structure": "a measured one from the Crystallography Open Database", "before_relaxation": {"space_group": "Cmc2_1", "cell": {"a": 18.811, "b": 10.715, "c": 8.603}, "sites": [["Ba", "4a", 0, 0.0865, 0], ["Ba", "4a", 0, 0.3266, 0.3717], ["Ba", "8b", 0.1743, 0.2508, 0.7132], ["B", "4a", 0, 0.3301, 0.7835], ["B", "8b", 0.0645, 0.4166, 0.0134], ["B", "8b", 0.1469, 0.2542, 0.1118], ["B", "8b", 0.1617, 0.0993, 0.3238], ["B", "8b", 0.1805, 0.0322, 0.059], ["B", "8b", 0.1903, 0.4664, 0.0361], ["O", "4a", 0, 0.2413, 0.6697], ["O", "4a", 0, 0.4785, 0.0554], ["O", "8b", 0.0621, 0.3686, 0.8509], ["O", "8b", 0.079, 0.3133, 0.1162], ["O", "8b", 0.1223, 0.4896, 0.5211], ["O", "8b", 0.143, 0.1431, 0.0106], ["O", "8b", 0.1534, 0.0794, 0.4788], ["O", "8b", 0.1665, 0.0025, 0.2238], ["O", "8b", 0.168, 0.2201, 0.2725], ["O", "8b", 0.2033, 0.3413, 0.0495], ["O", "8b", 0.2431, 0.4474, 0.5357], ["F", "4a", 0, 0.0881, 0.2976]]}}, "measured": ["Measured at an unlisted temperature: a = 18.811 Å, b = 10.715 Å and c = 8.603 Å (Wu et al., Journal of the American Chemical Society, 2013; COD 4119492). The relaxed volume is 4.5% larger. In the measured cell, the relaxed fractional coordinates put every atom within 0.17 Å of its measured place."], "notes_on_the_results": {"notes": ["Relaxed Ba₄B₁₁O₂₀F: space group Cmc2_1, 72 atoms in the primitive cell, 12.59 Å³ per atom, 3.69 g/cm³", "Neighbours: Ba1 has 2 F at 2.55 and 2.58 Å and 4 O (2 at 2.84 and 2 at 3.02 Å) [5 more O at 3.49 to 3.56 Å]. Ba2 has 7 O (4 at 2.66 to 2.71 and 3 at 3.18 to 3.25 Å) and 1 F at 2.71 Å [2 more O at 3.56 Å]. Ba3 has 10 O at 2.71 to 3.39 Å [4 more O at 3.87 to 3.96 Å]. B1, B4 and B6 have 3 O at 1.35 to 1.41 Å. B2, B3 and B5 have 4 O at 1.44 to 1.51 Å. O1 has 1 B at 1.35 Å and 3 Ba (1 at 2.67 and 2 at 3.37 Å). O2, O3, O7, O8 and O11 have 2 B at 1.37 to 1.51 Å (117 to 128° apart) and 1 Ba at 2.66 to 2.94 Å. O4, O6 and O10 have 2 B at 1.39 to 1.51 Å (118 to 121° apart) and 2 Ba at 2.71 to 3.19 Å. O5 has 2 B at 1.37 and 1.49 Å (117° apart) and 2 Ba at 3.18 and 3.39 Å. O9 has 2 B at 1.37 and 1.50 Å (121° apart) and 1 Ba at 3.03 Å. F has 3 Ba (1 at 2.55, 1 at 2.58 and 1 at 2.71 Å). The shortest Ba–B distance is 3.28 Å.", "DFT ends in this structure both from the starting structure and from a learned potential's guess.", "Formation energy: −2.696 eV per atom, from bcc Ba (space group Im-3m), α-rhombohedral B (space group R-3m), O₂ molecules and F₂ molecules.", "Magnetism: no moments survive from a start with parallel spins.", "Band gap (PBE): 4.95 eV, indirect, from the zone-boundary point k = (1, 0, 0) to Γ. The least direct gap is 4.97 eV, at Γ. Here k is in the reciprocal axes of the conventional cell."]}, "run_times": {"this_calculation": ["The learned potential PET-MAD, first guess at the structure, which DFT may not use (72 atoms): 32 s on 4 vCPUs (AMD EPYC).", "VASP, PBE single point, 3 runs (72 atoms): from 6.8 min (9 k-points, spin-polarised, light settings) to 7.8 min (24 k-points) on 32 vCPUs, summing to 22 min.", "The learned potential PET-OMat, finite-difference Hessian to precondition DFT's relaxation, 2 runs (72 atoms): 31 to 34 s each on 4 vCPUs (Intel Xeon).", "VASP, PBE relaxation, 2 runs (72 atoms): 15 min (6 k-points, 5 steps) and 32 min (9 k-points, 7 steps) on 32 vCPUs (AMD EPYC).", "VASP, PBE single point with band energies (72 atoms, 16 k-points, bands at 47 k-points): 27 min on 32 vCPUs (Intel Xeon).", "Together these used 51 vCPU-hours."]}}